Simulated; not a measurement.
{"material": "amorphous SiO₂/largely crystalline HfO₂ with an oxide layer of 50% Dy and 50% Po", "family": "dipole layers between amorphous silica and largely crystalline hafnia", "design": {"dopant": "Dy", "codopant": "Po", "share": 50}, "added_cations_1e14_per_cm2": {"Dy": 3.63, "Po": 3.63}, "method": "Learned potentials made this structure. NEP89 quenched the two films, and PET-MAD relaxed them, and then, with every mass set to 25 u, melted the middle of the stack at 5000 K, held it at 3200 K for 4.5 ps, cooled it to 1400 K in 9 ps and then to 100 K, and relaxed it. r²SCAN in our DFT code at 500 eV (PAW, Γ point, dipole correction) then relaxed it for up to 12 steps, towards 0.12 eV/Å. Atoms tagged 0 stayed where the potentials put them, and those tagged 2 moved as one body. The undoped stacks' and crystalline oxides' values were calculated beforehand in our DFT code, with the same PAW files. A threshold shift is the vacuum step of a blank, which is the same stack with a layer of HfO₂, less this stack's. The learned potential is poor for open 4f shells, so it melted Y in place of Dy, and only the DFT relaxation tells the two apart. There Dy is trivalent, with its 4f electrons held in the core, so their levels are left out of the gap.", "check_against_measurements": "This method missed its check: for six elements, differences between mean shifts were 0.32 V off, where 0.25 was allowed and predicting no change gives 0.44. That supports a large change's direction, and not its size. The other quantities are unchecked. Measured with Dy alone, in other stacks: about −0.25 V from a 1 nm cap, of which an unknown share reached the interface (Van Elshocht et al., Journal of Vacuum Science and Technology B 27, 209, 2009). No measured shift was compared for Po.", "limits": "There is no silicon channel, gate metal or fixed charge, and the layer was put at the interface by hand. The potentials have no explicit long-range electrostatics. PET-MAD's energies favour large dipoles more than r²SCAN's do, so it probably exaggerates differences between layers. The slab's free faces can set its gap. The melt's height is fixed by an assumed volume for each oxide, which the added thickness mostly repeats.", "note": "This is one small glass. Its step scatters from glass to glass by 0.6 to 1.2 V, depending on the layer, so only the mean of many is a prediction. A state's shares are as our DFT code divides it among the atoms, and another division would give other shares.", "caution": "Some of these results are doubtful; see the notes after them.", "zero_of_the_shifts": "The blank only adds HfO₂ to HfO₂, which should shift nothing, yet its vacuum step lies 0.26 ± 0.05 V from that of the stack with no layer, for an unknown cause. So the zero of these shifts is unsure by about that much, and those from the blank were mostly more negative than the measured ones.", "threshold_shift_of_all_cells_V": {"mean": -0.681, "standard_error": 0.073, "cells": 126, "mean_from_the_stack_with_no_layer": -0.402}, "r2SCAN": {"vacuum_step_hafnia_less_silica_eV": -2.074, "slab_gap_eV": 3.597, "highest_filled_state_shares": {"Si": 0.03, "O": 0.95, "Hf": 0.0, "Dy": 0.02, "Po": 0.0}, "lowest_empty_state_shares": {"Si": 0.01, "O": 0.47, "Hf": 0.09, "Dy": 0.04, "Po": 0.4}, "threshold_shift_V": 0.161, "largest_force_left_eV_per_angstrom": 0.048, "dopants": {"Dy": {"effective_coordination_number": 4.93, "oxygen_bond_angstrom": 2.219, "share_of_its_oxygens_on_Si": 0.83, "share_of_its_oxygens_on_Hf": 0.22}, "Po": {"effective_coordination_number": 3.51, "oxygen_bond_angstrom": 2.075, "share_of_its_oxygens_on_Si": 0.29, "share_of_its_oxygens_on_Hf": 0.57}}, "Si_O_Si_bridges": 37, "oxygens_on_one_Si": 22, "O_O_bonds": 0}, "structure_from_the_learned_potentials": {"cell_angstrom": [10.5, 10.5, 30.0], "elements": "Si Si O O O O Si Si O Si Si Si O O Si O O O O O Si Si Si O Si Si O O Si Si O Si O O O O O Si Si O O O O O O O O O O O Si O Si O O O Si O O O Si O O O O O O O O Si Si O O O O O O O O Hf Hf O Hf Hf O O Hf O O Hf Hf O O O Hf O O O O O O O Hf O O Hf Hf Hf Hf O O Hf Hf O O O Hf Hf O O O O O O Hf O O Hf Hf O O O O Hf O O Hf O O O Hf O Hf O O O Dy O O O O O Dy O Po O O O Dy Po Po O Dy O Po O", "tags": "0101000101110111110101010110000011101111000110111011010110100001100110101222221122222221122112121212111111122221122122211121221212122111112211111111111111111111111111", "positions_angstrom": [[0.085, 1.847, 6.57], [1.644, 6.778, 10.363], [5.733, 1.923, 9.233], [0.278, 5.922, 10.236], [9.48, 2.924, 5.939], [9.494, 8.159, 6.51], [8.336, 3.964, 6.566], [3.337, 4.186, 14.047], [6.788, 7.422, 6.28], [3.963, 4.723, 11.122], [6.901, 0.912, 9.844], [6.875, 1.802, 12.81], [6.843, 3.628, 5.991], [4.452, 8.765, 13.686], [6.9, 8.272, 9.556], [0.297, 6.897, 15.961], [8.293, 9.503, 13.283], [3.69, 3.946, 12.5], [8.656, 5.58, 6.462], [8.142, 5.577, 16.434], [0.212, 9.227, 6.861], [9.845, 4.877, 11.175], [4.4, 2.756, 8.838], [9.58, 7.393, 12.56], [8.275, 7.118, 6.942], [0.48, 9.416, 10.118], [1.2, 0.358, 10.384], [4.267, 8.167, 5.499], [3.259, 9.254, 6.249], [3.869, 7.798, 8.617], [1.657, 8.867, 6.138], [5.261, 3.991, 6.252], [5.495, 5.242, 11.056], [7.404, 8.094, 11.098], [8.308, 1.769, 13.554], [4.216, 2.88, 5.627], [5.788, 1.124, 13.843], [6.812, 4.921, 12.036], [5.282, 7.779, 17.132], [3.645, 3.528, 10.041], [1.594, 2.156, 6.021], [10.28, 0.24, 6.374], [2.362, 7.375, 9.045], [5.254, 7.956, 9.566], [4.681, 3.968, 14.947], [8.092, 7.309, 8.562], [8.358, 1.535, 9.54], [2.434, 5.427, 14.421], [6.724, 5.778, 13.39], [3.715, 9.208, 7.82], [8.733, 8.589, 11.966], [6.917, 9.895, 9.207], [5.203, 6.975, 6.178], [3.019, 10.449, 15.205], [8.313, 3.641, 8.147], [8.221, 5.132, 11.224], [7.178, 1.078, 17.171], [0.012, 2.103, 8.172], [9.519, 9.455, 10.8], [4.516, 6.73, 7.618], [3.172, 1.799, 6.298], [5.078, 5.465, 5.552], [3.427, 1.845, 7.909], [1.267, 8.24, 10.991], [9.982, 3.474, 10.312], [3.462, 0.288, 5.742], [4.916, 3.97, 7.865], [5.626, 1.588, 17.14], [6.741, 0.864, 11.461], [9.313, 2.744, 9.04], [3.065, 9.516, 13.878], [0.502, 9.185, 8.48], [4.59, 9.223, 17.337], [4.28, 4.281, 22.688], [1.803, 2.525, 24.446], [4.612, 6.03, 24.5], [9.862, 2.523, 24.5], [1.804, 6.028, 24.447], [4.474, 6.344, 17.006], [9.37, 2.681, 18.953], [3.169, 9.527, 22.973], [7.052, 9.529, 24.445], [5.757, 7.776, 24.075], [0.506, 4.273, 24.076], [4.28, 0.778, 22.689], [1.752, 7.778, 22.487], [0.505, 7.774, 24.074], [0.467, 6.059, 20.112], [5.672, 9.312, 20.486], [0.508, 0.774, 24.076], [8.42, 9.526, 22.973], [0.349, 9.496, 20.598], [5.652, 6.061, 20.65], [9.532, 0.775, 22.688], [3.895, 2.575, 18.841], [7.002, 7.774, 22.487], [2.699, 0.686, 18.847], [1.803, 9.526, 24.446], [5.884, 7.404, 18.62], [7.054, 6.029, 24.447], [2.88, 4.445, 18.838], [2.844, 9.599, 20.89], [6.957, 4.463, 20.392], [5.384, 3.996, 19.158], [5.086, 1.134, 19.711], [1.566, 7.756, 20.32], [1.501, 4.368, 20.327], [3.169, 6.03, 22.973], [5.755, 0.776, 24.075], [4.611, 9.527, 24.5], [7.05, 2.526, 24.445], [4.077, 9.721, 19.253], [9.407, 0.576, 14.682], [9.863, 6.024, 24.498], [1.752, 4.277, 22.49], [7.856, 2.454, 20.595], [8.419, 2.524, 22.974], [8.42, 6.025, 22.973], [4.609, 2.53, 24.501], [8.224, 9.48, 20.775], [2.897, 2.556, 20.701], [8.431, 7.724, 18.772], [9.53, 4.272, 22.689], [8.386, 4.531, 18.982], [3.17, 2.529, 22.973], [7.002, 0.776, 22.489], [2.952, 0.032, 12.561], [5.754, 4.278, 24.076], [9.524, 9.489, 19.06], [7.0, 4.278, 22.49], [8.139, 6.073, 20.941], [1.752, 0.779, 22.488], [9.531, 7.776, 22.686], [6.981, 7.667, 20.332], [0.539, 8.27, 18.44], [2.913, 5.988, 20.873], [6.804, 0.541, 20.414], [0.281, 0.407, 13.243], [4.281, 7.779, 22.686], [9.862, 9.524, 24.5], [1.378, 0.842, 20.38], [0.305, 2.679, 20.567], [4.248, 5.959, 19.171], [8.191, 2.306, 17.397], [0.003, 1.964, 15.714], [7.593, 0.21, 15.851], [0.599, 6.524, 13.732], [10.306, 0.838, 18.899], [2.837, 5.92, 11.082], [6.281, 7.791, 15.865], [2.458, 2.784, 14.374], [3.187, 7.785, 19.093], [6.208, 5.561, 15.409], [0.345, 3.802, 18.17], [1.252, 3.446, 16.157], [7.569, 0.139, 18.535], [1.79, 8.472, 14.147], [6.6, 3.331, 12.379], [4.298, 1.697, 15.379], [1.356, 8.629, 16.35], [1.547, 1.398, 12.109], [0.067, 4.736, 12.592], [6.377, 9.397, 14.306], [10.172, 9.681, 16.135], [9.442, 6.08, 17.836], [2.888, 2.547, 17.014]]}, "structure_after_r2SCAN": {"cell_angstrom": [10.5, 10.5, 30.0], "elements": "Si Si O O O O Si Si O Si Si Si O O Si O O O O O Si Si Si O Si Si O O Si Si O Si O O O O O Si Si O O O O O O O O O O O Si O Si O O O Si O O O Si O O O O O O O O Si Si O O O O O O O O Hf Hf O Hf Hf O O Hf O O Hf Hf O O O Hf O O O O O O O Hf O O Hf Hf Hf Hf O O Hf Hf O O O Hf Hf O O O O O O Hf O O Hf Hf O O O O Hf O O Hf O O O Hf O Hf O O O Dy O O O O O Dy O Po O O O Dy Po Po O Dy O Po O", "tags": "0101000101110111110101010110000011101111000110111011010110100001100110101222221122222221122112121212111111122221122122211121221212122111112211111111111111111111111111", "positions_angstrom": [[0.085, 1.847, 6.57], [1.61, 6.784, 10.345], [5.733, 1.923, 9.233], [0.242, 5.917, 10.264], [9.48, 2.924, 5.939], [9.494, 8.159, 6.51], [8.336, 3.964, 6.566], [3.23, 4.077, 13.997], [6.788, 7.422, 6.28], [3.907, 4.712, 11.076], [6.898, 0.886, 9.795], [6.737, 1.729, 12.729], [6.843, 3.628, 5.991], [4.266, 8.692, 13.572], [6.887, 8.262, 9.519], [0.168, 6.769, 15.892], [8.249, 9.438, 13.223], [3.655, 3.957, 12.464], [8.656, 5.58, 6.462], [8.025, 5.439, 16.245], [0.212, 9.227, 6.861], [9.798, 4.845, 11.16], [4.4, 2.756, 8.838], [9.499, 7.299, 12.489], [8.275, 7.118, 6.942], [0.444, 9.412, 10.098], [1.114, 0.373, 10.35], [4.267, 8.167, 5.499], [3.259, 9.254, 6.249], [3.869, 7.798, 8.617], [1.657, 8.867, 6.138], [5.261, 3.991, 6.252], [5.44, 5.214, 10.954], [7.337, 8.077, 11.08], [8.122, 1.75, 13.558], [4.216, 2.88, 5.627], [5.62, 1.013, 13.702], [6.735, 4.835, 11.928], [5.073, 7.65, 16.932], [3.59, 3.498, 10.023], [1.594, 2.156, 6.021], [10.28, 0.24, 6.374], [2.362, 7.375, 9.045], [5.243, 7.959, 9.566], [4.554, 3.808, 14.904], [8.092, 7.309, 8.562], [8.353, 1.535, 9.542], [2.289, 5.272, 14.434], [6.614, 5.665, 13.294], [3.715, 9.208, 7.82], [8.695, 8.529, 11.906], [6.925, 9.877, 9.141], [5.203, 6.975, 6.178], [2.777, 10.313, 15.143], [8.313, 3.641, 8.147], [8.166, 5.062, 11.166], [6.959, 0.925, 16.985], [0.012, 2.103, 8.172], [9.473, 9.405, 10.759], [4.516, 6.73, 7.618], [3.172, 1.799, 6.298], [5.078, 5.465, 5.552], [3.427, 1.845, 7.909], [1.238, 8.243, 10.976], [9.998, 3.451, 10.308], [3.462, 0.288, 5.742], [4.916, 3.97, 7.865], [5.41, 1.436, 16.992], [6.712, 0.76, 11.406], [9.313, 2.744, 9.04], [2.874, 9.432, 13.777], [0.502, 9.185, 8.48], [4.396, 9.098, 17.158], [4.015, 4.162, 22.488], [1.538, 2.406, 24.245], [4.347, 5.911, 24.299], [9.597, 2.404, 24.3], [1.539, 5.909, 24.246], [4.228, 6.24, 16.814], [9.132, 2.562, 18.742], [2.904, 9.408, 22.772], [6.787, 9.41, 24.244], [5.492, 7.657, 23.874], [0.241, 4.154, 23.875], [4.015, 0.659, 22.488], [1.487, 7.659, 22.287], [0.24, 7.655, 23.874], [0.225, 5.949, 19.909], [5.438, 9.184, 20.259], [0.243, 0.654, 23.875], [8.155, 9.407, 22.772], [0.092, 9.389, 20.442], [5.409, 5.945, 20.441], [9.267, 0.656, 22.487], [3.663, 2.457, 18.658], [6.738, 7.655, 22.287], [2.456, 0.56, 18.651], [1.538, 9.406, 24.245], [5.696, 7.24, 18.399], [6.789, 5.91, 24.247], [2.633, 4.32, 18.637], [2.595, 9.476, 20.684], [6.713, 4.343, 20.19], [5.146, 3.882, 18.949], [4.837, 1.021, 19.554], [1.334, 7.648, 20.128], [1.258, 4.258, 20.132], [2.904, 5.911, 22.773], [5.49, 0.657, 23.875], [4.346, 9.407, 24.299], [6.785, 2.406, 24.244], [3.846, 9.607, 19.063], [9.233, 0.464, 14.556], [9.598, 5.905, 24.297], [1.487, 4.158, 22.289], [7.618, 2.326, 20.389], [8.154, 2.404, 22.773], [8.155, 5.906, 22.772], [4.344, 2.411, 24.3], [7.974, 9.37, 20.588], [2.651, 2.442, 20.508], [8.229, 7.619, 18.582], [9.265, 4.153, 22.488], [8.148, 4.402, 18.788], [2.905, 2.41, 22.772], [6.737, 0.657, 22.288], [2.799, 0.031, 12.529], [5.49, 4.159, 23.876], [9.29, 9.384, 18.889], [6.735, 4.159, 22.289], [7.894, 5.949, 20.735], [1.487, 0.66, 22.288], [9.266, 7.656, 22.485], [6.756, 7.546, 20.12], [0.35, 8.192, 18.282], [2.668, 5.871, 20.668], [6.56, 0.426, 20.223], [0.126, 0.426, 13.133], [4.016, 7.659, 22.486], [9.597, 9.405, 24.299], [1.133, 0.723, 20.181], [0.06, 2.573, 20.351], [4.014, 5.832, 18.96], [7.984, 2.153, 17.167], [-0.129, 1.804, 15.621], [7.357, 0.026, 15.688], [0.505, 6.424, 13.699], [10.094, 0.721, 18.696], [2.782, 5.904, 11.07], [6.084, 7.651, 15.672], [2.33, 2.67, 14.215], [2.96, 7.67, 18.901], [6.093, 5.413, 15.293], [0.083, 3.736, 17.944], [1.066, 3.315, 15.985], [7.35, 0.018, 18.36], [1.622, 8.366, 14.034], [6.479, 3.243, 12.228], [4.114, 1.531, 15.228], [1.168, 8.549, 16.234], [1.427, 1.399, 12.054], [-0.02, 4.632, 12.59], [6.238, 9.254, 14.108], [9.976, 9.551, 16.01], [9.253, 5.949, 17.694], [2.683, 2.417, 16.838]]}, "notes_on_the_results": {"known_limit": "Where our DFT code holds a lanthanide's 4f shell in the core, it uses pslibrary's PAW files with an added f projector. That projector was set by agreement with VASP, so a repeat in VASP isn't wholly independent. "}, "run_times": ["melt and quench of 2 cells with the learned potential PET-MAD, 64 runs (166 atoms): 2,064 to 7,037 s each on 4 vCPUs (AMD EPYC, Intel Xeon).", "r²SCAN relaxation in our DFT code, 128 runs (166 atoms): 518 to 2,985 s each on 16 vCPUs (AMD EPYC, Intel Xeon).", "HSE06 single point in our DFT code, 4 runs (166 atoms): 875 to 1,582 s each on 16 vCPUs (AMD EPYC, Intel Xeon)."]}